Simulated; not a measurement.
{"formula": "ZnWO4", "space_group": "P2/c", "property": "the gap, split-off energies, and Rashba and valley splittings of an insulator", "method": {"name": "a study of the band edges with spin–orbit coupling, starting from the crystal as relaxed in r²SCAN", "program": "dft", "settings": {"functional": "r2SCAN"}, "run_in": "r²SCAN with spin–orbit coupling", "as_run": ["The DFT code calculated the crystal again in r²SCAN with spin–orbit coupling, self-consistently and with no atom moved."], "in_general": "The DFT code finds the band edges self-consistently with spin–orbit coupling, on the ground state's structure. A Rashba or other linear coefficient is half the slope at which the spins' branches part, from where time reversal joins them. In r²SCAN, split-off energies lie typically 5% under the measurements in Carrier and Wei (arXiv:cond-mat/0403409). One giant Rashba splitting matches Sakano's photoemission (arXiv:1205.3005). The gaps are too narrow. The DFT code gives the levels and spins. Our own scripts take their differences and slopes, and take the crystal field out of a split-off energy by Hopfield's model."}, "notes": ["The DFT code calculated the crystal again in r²SCAN with spin–orbit coupling, self-consistently and with no atom moved.", "The crystal has an inversion, which with time reversal keeps every level twofold, so no band's spins are split."], "values": {"band_gap_with_spin–orbit_coupling_in_r²SCAN_in_eV": 3.28, "split-off_energy_of_the_valence_edge_in_r²SCAN_in_eV": null, "spin_splitting_at_the_valence_edge_in_r²SCAN_in_meV": 0, "linear_coefficient_of_the_valence_edge's_spin_splitting_in_r²SCAN_in_eV_Å": 0, "share_of_Rashba's_pattern_in_the_valence_edge's_spins_in_r²SCAN_in_%": 0, "share_of_the_valence_edge's_spins_on_one_axis_in_r²SCAN_in_%": null, "overall_share_of_the_valence_edge's_spins_on_one_axis_in_r²SCAN_in_%": null, "split-off_energy_of_the_conduction_edge_in_r²SCAN_in_eV": null, "spin_splitting_at_the_conduction_edge_in_r²SCAN_in_meV": 0, "linear_coefficient_of_the_conduction_edge's_spin_splitting_in_r²SCAN_in_eV_Å": 0, "share_of_Rashba's_pattern_in_the_conduction_edge's_spins_in_r²SCAN_in_%": 0, "share_of_the_conduction_edge's_spins_on_one_axis_in_r²SCAN_in_%": null, "overall_share_of_the_conduction_edge's_spins_on_one_axis_in_r²SCAN_in_%": null, "valley_splitting_of_the_valence_edge_in_r²SCAN_in_meV": 0}, "structure": {"cell": {"a": 4.675, "b": 5.725, "c": 4.912, "beta": 90.57}, "sites": [["Zn", "2e", 0, 0.1797, 0.25], ["W", "2f", 0.5, 0.683, 0.25], ["O", "4g", 0.2438, 0.124, 0.5969], ["O", "4g", 0.2832, 0.394, 0.0635]], "relaxed_in": "r²SCAN", "starting_structure": "a measured one from the Crystallography Open Database"}, "notes_on_the_results": {"notes": ["Band gap with the coupling: 3.28 eV, indirect, from a point near k = (0.01, 0.18, 0.28) to the zone-boundary point k = (0, 0.5, 0), against 3.29 eV without it. At the conduction edge's k-point the direct gap is only 49 meV wider. Here k is in the reciprocal axes of the conventional cell.", "Without the coupling, neither edge is a threefold level that lies clear of the other bands, so no split-off energy is given."]}, "run_times": {"this_calculation": ["r²SCAN+SOC single point with band energies (12 atoms, 72 k-points, with a search for the band edges over many further k-points): 4.4 min on 16 vCPUs (Intel Xeon)."]}}